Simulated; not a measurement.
{"formula": "La2NiPt3Ge4", "space_group": "P-4m2", "property": "Bader charges", "method": {"name": "r²SCAN, with Bader's analysis of the density", "program": "our DFT code", "known_error": "In our tests on over 100 crystals, our DFT code's and VASP's mean charges of an element differed by 0.01 e in the median, and by about 0.3 e at most, in perchlorates, where our DFT code's match a calculation with all the electrons."}, "notes": ["Sites are numbered by element in the order of the structure's list, and are given only where an element's atoms differ by 0.05 e or more.", "A Bader charge is not an oxidation state: in a salt it's usually smaller, and in an alloy it also counts how the atoms share the space.", "Our own script averages the atoms' charges, and gives any maximum of the density on a bond between two like atoms of a non-metal or metalloid to those atoms.", "Electrons between the atoms, as in an electride, count as an atom's unless the density has a maximum there.", "The values leave out spin–orbit coupling."], "values": {"mean_charges_e": {"La": 1.64, "Ni": -0.21, "Pt": -1.23, "Ge": 0.15}, "charges_of_unlike_sites_e": {"Pt1": -1.09, "Pt2": -1.3, "Ge1": 0.3, "Ge2": 0.3, "Ge3": 0.0}, "mean_basin_volumes_Å3": {"La": 20.9, "Ni": 15.0, "Pt": 23.0, "Ge": 16.0}}, "structure": {"cell": {"a": 4.361, "c": 9.992}, "sites": [["La", "2g", 0, 0.5, 0.2496], ["Ni", "1a", 0, 0, 0], ["Pt", "1b", 0.5, 0.5, 0], ["Pt", "2g", 0, 0.5, 0.6252], ["Ge", "1c", 0.5, 0.5, 0.5], ["Ge", "1d", 0, 0, 0.5], ["Ge", "2g", 0, 0.5, 0.8775]], "relaxed_in": "r²SCAN", "starting_structure": "a calculated one from the Alexandria database"}, "ground_state": {"method": "r²SCAN", "program": "our DFT code", "energy_above_hull_meV_per_atom": 9, "magnetic_order": "none"}, "run_times": {"this_property": ["Our DFT code, r²SCAN single point with Bader charges (10 atoms, 486 k-points): 55 s on 4 vCPUs (AMD EPYC)."]}}